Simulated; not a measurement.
{"formula": "V3Ru7", "space_group": "Immm", "property": "orbital make-up of the electronic states", "method": {"name": "r²SCAN, with Löwdin's projections of the states", "program": "our DFT code", "known_error": "In our tests on 61 crystals, our DFT code and VASP agreed within 0.05 eV on a centre and 1 point on a share nine times in ten, but another choice of orbitals often changes a share by 10 to 60% of itself, and typically moves a centre by 0.1 eV, or by 0.3 for an early metal's d and 0.7 for a metal's p."}, "notes": ["Our DFT code projects the states on free atoms' orbitals, made orthogonal by Löwdin's method, and our own script averages over energy, so counts and shares are approximate.", "A shell's centre is the mean energy of the middle 80% of its filled states, over all its element's atoms, and its marks are the means around their 10% and 90% points. Its count includes its share of the bonds, so a formally empty shell has one too.", "Energies are from the Fermi level, and states are counted down to −12 eV, or −17 for V 3d. A shell may have gaps between its marks, so its centre is a mean and needn't be a level. Weight in a distant band can pull a mark far out, and the centre too.", "Densities of states are of both spins, and are converged to about 5%, except beside narrow peaks and in dips. Those at the Fermi level are averaged over about 0.1 eV, so beside a steep edge they take in its tail.", "The rest of the states lies in shells that aren't named, such as most elements' outer s, or in no orbital, as between the atoms. Most metals' empty p shells aren't projected on, so their neighbours' counts and shares take in part of that weight."], "structure": {"cell": {"a": 4.055, "b": 5.32, "c": 12.464}, "sites": [["V", "2a", 0, 0, 0], ["V", "4j", 0.5, 0, 0.3051], ["Ru", "2d", 0.5, 0, 0.5], ["Ru", "4i", 0, 0, 0.2002], ["Ru", "8l", 0, 0.2513, 0.3935]], "relaxed_in": "r²SCAN", "starting_structure": "a calculated one from the Alexandria database"}, "values": {"filled_shells": {"V 3d": {"electrons_per_atom": 3.8, "centre_eV": -2.21, "lower_mark_eV": -4.8, "upper_mark_eV": -0.4}, "Ru 4d": {"electrons_per_atom": 7.2, "centre_eV": -2.89, "lower_mark_eV": -5.0, "upper_mark_eV": -0.7}}, "states_at_the_fermi_level_per_eV_per_atom": 0.85, "mean_states_per_eV_per_atom_in_ranges_from_the_fermi_level": {"−1.5 to 0 eV": 1.27, "−0.3 to 0 eV": 1.04, "0 to 0.3 eV": 0.94, "0 to 1.5 eV": 0.89}, "shares_at_the_fermi_level_percent": {"Ru 4d": 65, "V 3d": 26, "the rest": 9}, "states_at_the_fermi_level_per_eV_per_atom_of_its_element": {"V 3d": 0.74, "Ru 4d": 0.79}}, "ground_state": {"method": "r²SCAN", "program": "our DFT code", "energy_above_hull_meV_per_atom": 110, "magnetic_order": "none"}, "notes_on_the_results": {"notes": ["Within 1.5 eV of the Fermi level the density of states, per eV and atom and averaged over about 0.1 eV, is highest (1.59) at −1.10 eV. Within 1.5 eV of the Fermi level it is lowest (0.45) at +0.50 eV."]}, "run_times": {"this_property": ["Our DFT code, r²SCAN single point with density of states (10 atoms, 9×9×9 k-mesh, 17×17×17 k-mesh for the density of states): 42 s on 16 vCPUs (AMD EPYC)."]}}